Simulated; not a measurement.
{"formula": "Ag5Cl8", "space_group": "C2/m", "property": "Bader charges", "method": {"name": "r²SCAN+rVV10, with Bader's analysis of the density", "program": "our DFT code", "known_error": "In our tests on over 100 crystals, our DFT code's and VASP's mean charges of an element differed by 0.01 e in the median, and by about 0.3 e at most, in perchlorates, where our DFT code's match a calculation with all the electrons."}, "notes": ["Sites are numbered by element in the order of the structure's list, and are given only where an element's atoms differ by 0.05 e or more.", "A Bader charge is not an oxidation state: in a salt it's usually smaller, and in an alloy it also counts how the atoms share the space.", "Our own script averages the atoms' charges, and gives any maximum of the density on a bond between two like atoms of a non-metal or metalloid to those atoms.", "Electrons between the atoms, as in an electride, count as an atom's unless the density has a maximum there.", "The remaining notes are on the crystal's structure and ground state.", "Without a U, r²SCAN+rVV10 can turn an insulating oxide or halide with moments into a metal.", "r²SCAN+rVV10 can give a metal moments that are too large, or that the real one lacks, and can choose the wrong order."], "caution": "The crystal's structure or ground state is in some doubt; see the notes after the results.", "values": {"mean_charges_e": {"Ag": 0.76, "Cl": -0.47}, "charges_of_unlike_sites_e": {"Ag1": 0.75, "Ag2": 0.81, "Ag3": 0.71, "Cl1": -0.46, "Cl2": -0.44, "Cl3": -0.5}, "mean_basin_volumes_Å3": {"Ag": 17.4, "Cl": 26.9}}, "structure": {"cell": {"a": 11.977, "b": 7.305, "c": 8.83, "beta": 128.32}, "sites": [["Ag", "2a", 0, 0, 0], ["Ag", "4h", 0, 0.2548, 0.5], ["Ag", "4i", 0.2714, 0, 0.0121], ["Cl", "4i", 0.0434, 0, 0.353], ["Cl", "4i", 0.4466, 0, 0.6422], ["Cl", "8j", 0.1936, 0.2454, 0.1488]], "relaxed_in": "r²SCAN+rVV10", "starting_structure": "a calculated one from the Alexandria database"}, "ground_state": {"method": "r²SCAN+rVV10", "program": "our DFT code", "energy_above_hull_meV_per_atom": 30, "magnetic_order": "ferromagnetic", "kind_of_order_is_decided_in_this_method": false}, "notes_on_the_results": {"notes": ["The remaining notes are on the crystal's structure and ground state.", "The magnetic order is undecided, since the lowest states are too close to rank with confidence."]}, "run_times": {"this_property": ["Our DFT code, r²SCAN+rVV10 single point with Bader charges (13 atoms, 336 k-points, spin-polarised): 99 s on 16 vCPUs (Intel Xeon)."]}}